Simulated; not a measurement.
{"what": "the F 1s, Hf 4f and O 1s XPS lines at a defect", "defect": "a vacancy of O", "passivant": "F", "place": "1.8 Å into the amorphous HfO₂ from interface 1, amorphous InGaZn₄O₇ under amorphous HfO₂", "stack": "amorphous HfO₂ on amorphous InGaZn₄O₇", "model": "The clean cell has 263 atoms and is 11.0 × 11.0 Å in the plane. It repeats 14 Å of amorphous InGaZn₄O₇ and 12 Å of amorphous HfO₂, with no vacuum. The periodic stack has 14 Å of amorphous InGaZn₄O₇ and 12 Å of amorphous HfO₂, with two abrupt interfaces and no hydrogen. Both glasses were melted and quenched together, with walls to keep their cations from mixing, on the learned potential NEP89, and then annealed on the learned potential PET-MAD, while a restraint kept the layers from polarising along the normal. This one was chosen from 10 that r²SCAN relaxed, by their energies, gaps, built-in fields and odd coordinations. r²SCAN aged it by keeping whichever of 560 local disturbances lowered it, and relaxed its atoms and its period at a fixed area. It is one model of many possible local structures.", "method": "XPS binding energies by ΔSCF in VASP 6.6.1, with plane waves to 420 eV and PAW potentials, in the screened hybrid HSE06, the meta-GGA r²SCAN and the GGA PBEsol, each self-consistent. A binding energy is the total energy with one core electron taken from one atom, less the ground state's, with the atoms held. The valence electrons relax about the hole. The hole is spherical and has no spin, and the other core electrons are frozen, so there are no multiplets, spin–orbit splittings, satellites or widths. The structures were relaxed beforehand in our DFT code's HSE06. The runs have the one k-point (¼, ¼, ¼). The electron leaves the cell, and the hole's periodic images are removed by this study's own solution of Komsa and Pasquarello's model, with the layers' calculated optical permittivities. That leaves a lone hole at its nearest interface, with the thick layer on each side going on for ever, and with any layer of under 8.5 Å between them as it is. No layer has free carriers. The defect has the lowest form that a search found near its site, from starts that were built by rule or proposed by learned potentials. It's named as it was built, and its bonds show what it became. Only a few of the added and near atoms have a hole. Most near ones were picked for a bond to an added atom or for the largest change of their potential in our DFT code, so they aren't typical. Each charge has the spin that a search for lower electronic states found in our DFT code, and keeps it with the hole. Of the charges that stayed at the defect, those given are up to three that HSE06 has lowest as the Fermi level crosses the upper half of the gap of amorphous InGaZn₄O₇, with the one at its top, and the neutral one of a bare O vacancy. None under −4 was tried, and those over +4 only for some impurities and added protons. The defect's own images are removed by that model too, with static permittivities, and its cell is lined up with the clean stack at the far atoms. The PAW files are F, Ga_d, Hf_sv_GW, In_d, O and Zn. VASP's warning from BRMIX comes once, as a charged cell's run starts from neutral atoms' densities, and is harmless there. Where mixing didn't settle, a run went on by direct minimisation, and any error from FEXCP is that first try's.", "known_errors": "Against measurements, this study's HSE06 values (r²SCAN's at metals) were off on average by 0.32 eV (28.4%) in 55 shifts of atoms at interfaces or defects (with the right sign in 50 of the 51 of 0.3 eV or more), 0.33 eV (12.1%) in 16 shifts between layers (with the right sign in 16 of the 16 of 0.3 eV or more) and 0.42 eV (42% of a typical shift of 1 eV) in 38 lines counted from another element's or from a metal's Fermi level. Our marks are 25% with nine right signs in ten for each of the first two groups, and 0.5 eV for the third. By those, the first misses. Without GeO₂'s values, whose miss led us to change Ge's PAW file, the first group was 0.29 eV (26.6%) off, and the first misses. 49 more measured values have no calculated one. A measured peak's assignment to a bonding is itself often inferred, and some were measured on another shell, as Ga's and Ge's 3d. Of the shifts in the first two groups, O's 12 were 0.50 eV (32.1%) off. As a test of the frozen core, HSE06's shifts between gas molecules were set against all-electron ΔSCF in PySCF: F 1s was, on average over 9 shifts, 0.05 eV (3%) off, mostly too large; Hf 4f was, on average over 3 shifts, 0.29 eV (21%) too large; O 1s was, on average over 15 shifts, 0.02 eV (1%) off. In r²SCAN, a cell of twice the area moved six shifts in three clean stacks by up to 0.04 eV (4% of a shift of 1 eV), and a 4 × 4 mesh of k-points by up to 0.01. A shift between two layers includes this model's interface dipole. Its error can only be judged from the band offsets, which have the functional's own error too. Over this study's defects the size checks average 0.02, 0.03 and 0.07 eV at charges 0, ±1 and ±2 (about 9, 3 and 6% of the initial-state changes), though far-reaching forms have none. At ±3 and ±4, where few have one, the correction for the defect's images averages 0.4 eV (25%). No higher charge has one, so those are the least sure. ", "conventions": "A shift is positive where the binding energy is higher, and counts from a layer's mean line in the clean stack: Hf 4f and O 1s from that of the amorphous HfO₂ and O 1s from that of the amorphous InGaZn₄O₇. A mean line is that of the layer's regular inner atoms, with their mean initial state and the mean screening of up to three of them. A shift's initial-state part is that of the core's Kohn–Sham level in the ground state, and its final-state part is the rest, which comes from how the hole is screened. Where both layers have an element, each atom's shift counts from the layer in which it lies. No shift between the two layers is given, since this model's interface dipole is probably far from a real stack's. Each binding energy is calculated as a difference from the same line in a gas, and put on an absolute scale by the measured F 1s at 694.23 eV in HF (as given in Huang, J. Chem. Theory Comput., 20, 7990, 2024) and O 1s at 539.9 eV in H₂O (as given in Huang, J. Chem. Theory Comput., 20, 7990, 2024). A shift uses no measured value. The valence edge of amorphous InGaZn₄O₇ is its bulk's, at the layer's middle in the clean stack, in each functional's own bands, and a crystal's includes spin–orbit coupling. Its distance from this cell's last filled level is our DFT code's, with r²SCAN's for PBEsol. A measurement from the Fermi level is higher by that level's height over the edge. An IAO charge is an atom's charge in our DFT code's intrinsic atomic orbitals, in HSE06, without the hole. Atoms keep their numbers in the clean stack. A depth counts from the plane that divides two layers, which an interface's own atoms can lie on either side of. Interface 1 is amorphous InGaZn₄O₇ under amorphous HfO₂. Interface 2 is amorphous InGaZn₄O₇ over amorphous HfO₂. Added atoms follow the last. A change is an atom's binding energy with the defect, less its own in the clean stack. Places in Å count from the defect's centre, with z across the layers.", "mean_lines_of_the_clean_stack": [{"line": "O 1s", "layer": "amorphous InGaZn₄O₇", "inner_atoms": 44, "of_which_a_hole_counts_in_the_mean": 3, "shift_eV": "the zero", "O 1s binding energy from the valence edge of amorphous InGaZn₄O₇, eV": {"HSE06": 527.89, "r²SCAN": 528.72, "PBEsol": 529.04}, "standard_deviation_of_their_initial_state_shifts_in_PBEsol_eV": 0.29, "slope_of_the_layer's_initial_state_shifts_along_z_in_PBEsol_eV_per_nm": -0.12, "part of the line that is screening by the other layers, in the continuum model, eV": -0.01}, {"line": "Hf 4f", "layer": "amorphous HfO₂", "inner_atoms": 21, "of_which_a_hole_counts_in_the_mean": 3, "shift_eV": "the zero", "Hf 4f binding energy on a scale that puts the mean O 1s line of the amorphous HfO₂ at 531 eV, less that of gaseous HfF₄ from the vacuum, eV": {"HSE06": -7.97, "r²SCAN": -7.9, "PBEsol": -8.04}, "standard_deviation_of_their_initial_state_shifts_in_PBEsol_eV": 0.26, "slope_of_the_layer's_initial_state_shifts_along_z_in_PBEsol_eV_per_nm": 0.15, "part of the line that is screening by the other layers, in the continuum model, eV": 0.01}, {"line": "O 1s", "layer": "amorphous HfO₂", "inner_atoms": 39, "of_which_a_hole_counts_in_the_mean": 3, "shift_eV": "the zero", "standard_deviation_of_their_initial_state_shifts_in_PBEsol_eV": 0.27, "slope_of_the_layer's_initial_state_shifts_along_z_in_PBEsol_eV_per_nm": 0.15, "part of the line that is screening by the other layers, in the continuum model, eV": 0.01}], "the_same_atoms_in_the_clean_stack": [{"atom": "Hf168", "place": "2.8 Å into the amorphous HfO₂ from interface 1", "bonds_angstrom": {"O250": 2.013, "O238": 2.034, "O77": 2.059, "O254": 2.112, "O131": 2.188, "O139": 2.248, "O218": 2.813}, "iao_charge": 1.53, "Hf 4f shift, eV": {"HSE06": -0.18, "r²SCAN": -0.18, "PBEsol": -0.18}, "parts_of_PBEsol's_shift_eV": {"initial_state": -0.17, "final_state": -0.01}}, {"atom": "O201", "place": "0.8 Å into the amorphous InGaZn₄O₇ from interface 1", "bonds_angstrom": {"Ga6": 1.855, "Zn31": 1.946, "Zn46": 2.001, "Hf145": 2.401}, "iao_charge": -1.09, "O 1s shift, eV": {"HSE06": 0.3, "r²SCAN": 0.3, "PBEsol": 0.32}, "parts_of_PBEsol's_shift_eV": {"initial_state": 0.06, "final_state": 0.26}}], "with_the_defect": [{"charge": "+1", "net_spin_moment_mu_B": 0, "Fermi levels at which our DFT code's HSE06 has it lowest of the charges that stayed at the defect, in eV over the valence edge of amorphous InGaZn₄O₇ where that layer comes nearest, in a gap of 2.47 eV": [0.0, 2.47], "place": "1.8 Å into the amorphous HfO₂ from interface 1", "new_bonds_angstrom": {"Hf145–F264": 2.18, "Hf168–F264": 2.17, "Hf170–F264": 2.37}, "atoms_with_a_hole": [{"atom": "F264", "which": "added", "place": "1.8 Å into the amorphous HfO₂ from interface 1", "bonds_angstrom": {"Hf168": 2.17, "Hf145": 2.182, "Hf170": 2.369}, "bond_angles_degrees": [104, 106, 136], "iao_charge": -0.48, "F 1s binding energy on a scale that puts the mean O 1s line of the amorphous HfO₂ at 531 eV, eV": {"HSE06": 686.88, "r²SCAN": 686.94, "PBEsol": 686.67}}, {"atom": "Hf168", "which": "bonded to the added F", "place": "2.9 Å into the amorphous HfO₂ from interface 1", "bonds_angstrom": {"O77": 2.016, "O250": 2.039, "O254": 2.121, "F264": 2.17, "O131": 2.179, "O139": 2.231, "O218": 2.348}, "iao_charge": 1.55, "Hf 4f shift, eV": {"HSE06": 0.29, "r²SCAN": 0.27, "PBEsol": 0.24}, "parts_of_PBEsol's_shift_eV": {"initial_state": 0.26, "final_state": -0.02}, "change_eV": {"HSE06": 0.47, "r²SCAN": 0.45, "PBEsol": 0.42}, "parts_of_PBEsol's_change_eV": {"initial_state": 0.43, "final_state": -0.01}}, {"atom": "O201", "which": "2.6 Å from the defect's centre", "place": "0.8 Å into the amorphous InGaZn₄O₇ from interface 1", "bonds_angstrom": {"Ga6": 1.878, "Zn31": 1.973, "Zn46": 2.023, "Hf145": 2.298}, "iao_charge": -1.07, "O 1s shift, eV": {"HSE06": 0.62, "r²SCAN": 0.61, "PBEsol": 0.59}, "parts_of_PBEsol's_shift_eV": {"initial_state": 0.32, "final_state": 0.27}, "change_eV": {"HSE06": 0.33, "r²SCAN": 0.31, "PBEsol": 0.27}, "parts_of_PBEsol's_change_eV": {"initial_state": 0.26, "final_state": 0.01}}], "near_atoms_angstrom": {"F264": [0.0, 0.0, 0.0], "Hf168": [0.52, -1.76, 1.15], "Hf145": [1.08, 1.62, -0.98], "Hf170": [-1.67, 1.12, 1.26], "O225": [-0.95, 2.12, -0.56], "O250": [-0.9, -0.67, 2.12], "O131": [1.11, -2.12, -0.91], "O201": [-0.03, 0.39, -2.58], "Ga6": [0.07, -1.46, -2.3], "O139": [1.99, -0.24, 1.86], "O71": [1.53, 2.27, 0.84], "O245": [-3.1, 0.08, -0.12], "Zn46": [-1.76, 1.37, -2.2], "O236": [2.72, 0.59, -1.59], "O254": [-0.71, -3.25, 0.28], "O262": [-0.51, 2.21, 2.56], "Hf172": [1.37, 1.41, 2.96]}, "PBEsol's initial-state changes of the near atoms' lines, with no hole, eV": {"Hf168 4f": 0.43, "Hf145 4f": 0.26, "Hf170 4f": 0.29, "O225 1s": 0.23, "O250 1s": 0.16, "O131 1s": 0.14, "O201 1s": 0.26, "Ga6 2p": 0.2, "O139 1s": 0.12, "O71 1s": 0.02, "O245 1s": 0.13, "Zn46 2p": 0.21, "O236 1s": 0.14, "O254 1s": 0.15, "O262 1s": 0.22, "Hf172 4f": -0.01}}], "agreement_of_the_functionals_on_the_changes": {"margin": 0.1, "all methods": {"on_each_atom's_sign": {"agree": 2, "disagree": 0}, "on_each_pair's_order": {"agree": 1, "disagree": 0}}, "r²SCAN against HSE06": {"on_each_atom's_sign": {"agree": 2, "disagree": 0}, "on_each_pair's_order": {"agree": 1, "disagree": 0}, "mean_difference": -0.02, "mean_absolute_difference_as_percent_of_the_mean_size": 5.0, "mean_absolute_difference_in_changes_between_atoms_as_percent_of_their_mean_size": 0.0}, "PBEsol against HSE06": {"on_each_atom's_sign": {"agree": 2, "disagree": 0}, "on_each_pair's_order": {"agree": 1, "disagree": 0}, "mean_difference": -0.055, "mean_absolute_difference_as_percent_of_the_mean_size": 13.7, "mean_absolute_difference_in_changes_between_atoms_as_percent_of_their_mean_size": 7.1}}, "median minutes for one hole on 32 CPUs, with each functional starting from the last one's orbitals": {"PBEsol": 8.2, "r²SCAN": 8.4, "HSE06": 79.9}, "run_times": ["single points of the ground state in VASP, in PBEsol, then r²SCAN, then HSE06, 2 runs (263 atoms): 5,590 to 6,777 s each on 32 vCPUs (AMD EPYC).", "single points with a core hole in VASP, in PBEsol, then r²SCAN, then HSE06, 14 runs (263 atoms): 3,992 to 7,857 s each on 32 vCPUs (AMD EPYC, Intel Xeon)."]}